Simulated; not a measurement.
{"formula": "EuNi2", "space_group": "Fd-3m", "property": "plasma frequency and Fermi velocity", "method": {"name": "r²SCAN", "program": "The DFT code and BoltzTraP2 26.3.1", "known_error": "In our tests on 28 metals, its plasma frequencies missed the measured ones by 13% in the median and were mostly too high, most of all in the magnets Fe and FeSn, at 1.7 and 2.6 times the measured."}, "notes": ["BoltzTraP2 interpolated the bands from 84 irreducible k-points. The sums over the Fermi surface are at 300 K, without spin–orbit coupling. The plasma frequency is Drude's, unscreened. All electrons are taken to have one mean free path λ, which isn't calculated. Correlations that make electrons heavier are left out.", "These are the figures of the magnetic order that is given, and can change much with that order.", "The remaining notes are on the crystal's structure and ground state.", "r²SCAN puts Eu's filled 4f levels too high, which narrows the gap of a compound of divalent Eu or closes it, and its volume can be 5% too small.", "r²SCAN can choose the wrong magnetic order in a metal."], "values": {"plasma_frequency_eV": 3.08, "rms_fermi_velocity_1e5_m_per_s": 2.18, "resistivity_times_mean_free_path_1e-16_ohm_m2": 12.4, "spin_polarisation_of_current_percent": 12}, "structure": {"origin_choice": 2, "cell": {"a": 7.216}, "sites": [["Eu", "8a", 0.125, 0.125, 0.125], ["Ni", "16d", 0.5, 0.5, 0.5]], "relaxed_in": "r²SCAN", "starting_structure": "a calculated one from the Open Quantum Materials Database"}, "ground_state": {"method": "r²SCAN", "program": "dft", "energy_above_hull_meV_per_atom": 0, "magnetic_order": "ferrimagnetic"}, "notes_on_the_results": {"notes": ["The mean plasma frequency is 2.31 eV for the majority spin and 2.04 eV for the minority spin, which add in squares. In these sums the two spins have 0.81 and 0.38 states per eV and atom, with root-mean-square velocities of 1.98 and 2.54 × 10⁵ m/s. With one relaxation time, the current's spin polarisation is 12%, in favour of the majority spin."]}, "run_times": {"this_property": ["r²SCAN single point with band energies, 2 runs (6 atoms, 1,024 k-points, spin-polarised): 14 s (bands at 35 k-points) and 18 s (bands at 84 k-points) on 4 vCPUs (Intel Xeon).", "r²SCAN single point with band energies (6 atoms, 1,024 k-points, bands at 320 k-points, spin-polarised): 19 s on 16 vCPUs (Intel Xeon).", "BoltzTraP2, band interpolation and Boltzmann transport, 2 runs (6 atoms, 24 bands): 12 s (35 irreducible k-points) and 13 s (84 irreducible k-points) on 4 vCPUs (AMD EPYC).", "Together these used 8.9 vCPU-minutes."]}}